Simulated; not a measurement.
{"formula": "C6HCl6N", "space_group": "Pbcm", "property": "relaxed structure and formation energy", "method": {"name": "r²SCAN+rVV10", "program": "dft", "known_error": "On molecular and organic crystals with hydrogen in our tests, none with a Hubbard U, it put 14 formation energies 0.1 eV per atom below their measured enthalpies, and made volumes 5% too small, on average. Its competing phases and elements may have used any of our builds. Put on one zero, their energies agreed within 0.13 meV per atom in nine of ten, but about one magnetic run in fifty ended in another state."}, "notes": ["A learned potential took the relaxation's first steps, and DFT finished it. No distortion of lower symmetry was looked for, except any that an order of spins or orbitals brings, so the crystal may be unstable against one.", "The hull is built from a list of measured and predicted phases of these elements, in the same method. Most of those were relaxed by a learned potential and then loosely by DFT, which in a few left the potential's cell as it was.", "The cohesive energy is relative to free atoms, and not to free molecules.", "An organic compound can lie far above the hull and still keep, since its bonds change only over high barriers.", "The groups are judged by their atoms' distances, and leave out bonds to metals.", "A label such as C1 counts that element's sites, in the structure's order.", "The formation energy is relative to graphite, H₂ molecules, N₂ molecules and Cl₂ molecules.", "Our list of phases has no other structure of this formula, so none was compared.", "In a crystal of molecules, the gap in r²SCAN+rVV10 was typically 35 to 45% narrower than by G₀W₀ in our tests."], "values": {"formation_energy_eV_per_atom": -0.11, "energy_above_hull_meV_per_atom": 133, "cohesive_energy_eV_per_atom": 4.49, "band_gap_eV": 3.49, "gap_is_direct": true, "least_direct_gap_eV": 3.49, "density_g_per_cm3": 2.06, "volume_Å3_per_atom": 17.3, "magnetic_order": "none", "covalent_groups_of_non_metals_per_formula_unit": {"C6HCl6N": 1}, "dimensions_of_bonding": 0, "is_polar": false, "nearest_neighbours_Å": {"C–H": 1.08, "C–N": 1.31, "C–C": 1.39, "C–Cl": 1.71}, "neighbours": {"C1 and C2": "1 N at 1.31 to 1.32 Å, 1 C at 1.40 to 1.41 Å (N–C–C 122 to 123°) and 1 Cl at 1.72 to 1.73 Å", "C3": "2 C at 1.39 and 1.40 Å (118° apart) and 1 Cl at 1.71 Å", "C4": "3 C (1 at 1.39, 1 at 1.41 and 1 at 1.52 Å)", "C5": "1 H at 1.08 Å and 2 C at 1.39 Å (C–C–C 121°)", "C6": "1 C at 1.52 Å and 3 Cl at 1.79 Å", "H": "1 C at 1.08 Å", "N": "2 C at 1.31 and 1.32 Å (120° apart)", "Cl1, Cl2, Cl3, Cl4 and Cl5": "1 C at 1.71 to 1.79 Å"}, "lowest_mixture_of_other_formulas": [{"formula": "C2Cl6", "space_group": "Pnma", "share_of_atoms": 0.548, "formation_energy_eV_per_atom": -0.301, "structure_is_from": "the Materials Project"}, {"formula": "C", "share_of_atoms": 0.292}, {"formula": "NH4Cl", "space_group": "P-43m", "share_of_atoms": 0.107, "formation_energy_eV_per_atom": -0.706, "structure_is_from": "the Materials Project"}, {"formula": "N2", "space_group": "P4_2/mnm", "share_of_atoms": 0.054, "formation_energy_eV_per_atom": -0.047, "structure_is_from": "the Materials Project"}], "energy_above_that_mixture_meV_per_atom": 133}, "measured": ["Measured at an unlisted temperature: a = 8.310 Å, b = 17.018 Å and c = 7.316 Å (Zhu et al., Acta Crystallographica E, 2012; COD 2236548). The relaxed volume is 6.3% smaller. In the measured cell, the relaxed fractional coordinates put every atom but H within 0.09 Å of its measured place, and every H within 0.17 Å. A measured place of H is often rough, above all where it was found with X-rays, which hardly see H and put it too near the atom that it is bonded to.", "Measured: volume 18.48 Å³/atom (293 K, diffraction)."], "structure": {"cell": {"a": 8.214, "b": 16.797, "c": 7.023}, "sites": [["C", "4d", 0.0735, 0.1381, 0.25], ["C", "4d", 0.0865, 0.0026, 0.25], ["C", "4d", 0.2427, 0.1452, 0.25], ["C", "4d", 0.2578, 0.0015, 0.25], ["C", "4d", 0.3333, 0.0756, 0.25], ["C", "4d", 0.3578, 0.9257, 0.25], ["H", "4d", 0.4645, 0.0798, 0.25], ["N", "4d", 0, 0.0685, 0.25], ["Cl", "4d", 0.0287, 0.4164, 0.25], ["Cl", "4d", 0.0477, 0.7214, 0.25], ["Cl", "4d", 0.3384, 0.2358, 0.25], ["Cl", "4d", 0.4283, 0.4447, 0.25], ["Cl", "8e", 0.3139, 0.6326, 0.5428]], "relaxed_in": "r²SCAN+rVV10", "before_relaxation": {"source": "a measured one from the Crystallography Open Database", "space_group": "Pbcm", "cell": {"a": 8.31, "b": 17.018, "c": 7.316}, "sites": [["C", "4d", 0.0783, 0.1358, 0.25], ["C", "4d", 0.0902, 0.0031, 0.25], ["C", "4d", 0.2445, 0.1416, 0.25], ["C", "4d", 0.2586, 0.0009, 0.25], ["C", "4d", 0.3339, 0.0732, 0.25], ["C", "4d", 0.3554, 0.9252, 0.25], ["H", "4d", 0.4457, 0.0759, 0.25], ["N", "4d", 0.0025, 0.0676, 0.25], ["Cl", "4d", 0.026, 0.4181, 0.25], ["Cl", "4d", 0.0417, 0.7181, 0.25], ["Cl", "4d", 0.3417, 0.2312, 0.25], ["Cl", "4d", 0.4331, 0.4429, 0.25], ["Cl", "8e", 0.3125, 0.6315, 0.5523]]}}, "notes_on_the_results": {"notes": ["Its volume ends 6% smaller than in the measured structure from which it began. The calculation leaves out thermal and zero-point expansion.", "The strongest bonds, judged by their lengths, form separate C₆HNCl₆ groups, and the shortest contact between those is H–Cl at 2.89 Å. Between atoms other than H it is Cl–Cl at 3.32 Å.", "The relaxed crystal is itself among the listed phases, and the Materials Project or the COD lists a sample in its space group.", "No moments survive from a start with parallel spins.", "The band gap is direct, at the zone-boundary point k = (0.5, 0, 0). Here k is in the reciprocal axes of the conventional cell."]}, "run_times": {"relaxation_and_ground_state": ["The learned potential PET-MAD, first guess at the structure, which DFT may not use (56 atoms): 31 s on 4 vCPUs (AMD EPYC).", "r²SCAN+rVV10 single point (56 atoms, 8 k-points, spin-polarised): 16 s on 16 vCPUs (Intel Xeon).", "r²SCAN+rVV10 relaxation, 3 runs (56 atoms): from 10 s (12 k-points, 2 steps) to 18 s (48 k-points, 2 steps) on 16 vCPUs, summing to 42 s.", "r²SCAN+rVV10 single point with band energies, 3 runs (56 atoms, 12 k-points): from 6 s (bands at 7 k-points) to 29 s (bands at 40 k-points) on 16 vCPUs, summing to 57 s.", "Together these used 33 vCPU-minutes."]}}